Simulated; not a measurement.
{"formula": "La2Pt4Al5", "space_group": "Fmmm", "property": "Bader charges", "method": {"name": "r²SCAN, with Bader's analysis of the density", "program": "our DFT code", "known_error": "In our tests on over 100 crystals, our DFT code's and VASP's mean charges of an element differed by 0.01 e in the median, and by about 0.3 e at most, in perchlorates, where our DFT code's match a calculation with all the electrons."}, "notes": ["Sites are numbered by element in the order of the structure's list, and are given only where an element's atoms differ by 0.05 e or more.", "A Bader charge is not an oxidation state: in a salt it's usually smaller, and in an alloy it also counts how the atoms share the space.", "Our own script averages the atoms' charges, and gives any maximum of the density on a bond between two like atoms of a non-metal or metalloid to those atoms.", "Electrons between the atoms, as in an electride, count as an atom's unless the density has a maximum there.", "The values leave out spin–orbit coupling."], "values": {"mean_charges_e": {"La": 1.59, "Pt": -2.72, "Al": 1.54}, "charges_of_unlike_sites_e": {"Al1": 1.53, "Al2": 1.26, "Al3": 1.82}, "mean_basin_volumes_Å3": {"La": 21.7, "Pt": 30.7, "Al": 9.5}}, "structure": {"cell": {"a": 5.57, "b": 9.763, "c": 15.709}, "sites": [["La", "8i", 0, 0, 0.3632], ["Pt", "16m", 0, 0.1541, 0.1317], ["Al", "4a", 0, 0, 0], ["Al", "8e", 0.25, 0.25, 0], ["Al", "8f", 0.25, 0.25, 0.25]], "relaxed_in": "r²SCAN", "starting_structure": "a calculated one from the Alexandria database"}, "ground_state": {"method": "r²SCAN", "program": "our DFT code", "energy_above_hull_meV_per_atom": 84, "magnetic_order": "none"}, "run_times": {"this_property": ["Our DFT code, r²SCAN single point with Bader charges (11 atoms, 480 k-points): 8 s on 16 vCPUs (AMD EPYC)."]}}